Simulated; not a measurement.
{"series": "Ions by the loss of X from SbX, in the gas", "what_changes": "the ligand X", "about": "These values are gathered from the members' own records, and the series may have further members that aren't given here. A pair of members is compared in the methods that have both. The methods disagree on it if two put it in opposite orders, each by more than any stated margin, and it's otherwise too close to tell if one is within that margin. Signs are counted likewise. A percentage is null where the mean size is within the margin. Agreement between methods doesn't show that they're right.", "quantities": [{"quantity": "the threshold at 0 K of dissociative attachment, with the electron on what is lost, in eV", "methods_and_checks": ["A threshold is the least energy that an electron has to bring for the parts at rest, with no barrier or resonance calculated, and a negative one means that the step gives out energy. Single points in PySCF, in a triple-zeta basis with diffuse functions (quadruple zeta for CCSD(T)), on ωB97X-D3(BJ) structures, with a shared spin–orbit shift and, unless the value is vertical, zero-point energy. A member may never have been made. Each ion has the lowest form that any start reached. Other isomers weren't searched for, and may lie lower. Thresholds of attachment aren't checked against measurements."], "members": [{"member": "e⁻ + SbH → Sb + H⁻ (X = H)", "ωB97M-V": 1.76, "PBE0-D3(BJ)": 1.88, "r²SCAN-D4": 1.85, "B2GP-PLYP-D3(BJ)": 1.9, "CCSD(T)": 1.69}, {"member": "e⁻ + SbMe → Sb + CH3⁻ (X = Me)", "ωB97M-V": 2.07, "PBE0-D3(BJ)": 2.19, "r²SCAN-D4": 2.12, "B2GP-PLYP-D3(BJ)": 2.07, "CCSD(T)": 1.92}, {"member": "e⁻ + SbEt → Sb + C2H5⁻ (X = Et)", "ωB97M-V": 2.19, "PBE0-D3(BJ)": 2.32, "r²SCAN-D4": 2.24, "B2GP-PLYP-D3(BJ)": 2.22, "CCSD(T)": 2.06}, {"member": "e⁻ + Sb(CF3) → Sb + CF3⁻ (X = CF3, trifluoromethyl)", "ωB97M-V": 0.3, "PBE0-D3(BJ)": 0.5, "r²SCAN-D4": 0.46, "B2GP-PLYP-D3(BJ)": 0.33, "CCSD(T)": 0.2}, {"member": "e⁻ + Sb(vinyl) → Sb + C2H3⁻ (X = vinyl, vinyl)", "ωB97M-V": 1.81, "PBE0-D3(BJ)": 1.99, "r²SCAN-D4": 1.95, "B2GP-PLYP-D3(BJ)": 1.87, "CCSD(T)": 1.71}, {"member": "e⁻ + Sb(SiH3) → Sb + SiH3⁻ (X = SiH3, silyl)", "ωB97M-V": 0.8, "PBE0-D3(BJ)": 0.92, "r²SCAN-D4": 0.89, "B2GP-PLYP-D3(BJ)": 0.94, "CCSD(T)": 0.69}, {"member": "e⁻ + Sb(SiMe3) → Sb + SiMe3⁻ (X = SiMe3, trimethylsilyl)", "ωB97M-V": 1.47, "PBE0-D3(BJ)": 1.63, "r²SCAN-D4": 1.57, "B2GP-PLYP-D3(BJ)": 1.55, "CCSD(T)": 1.29}, {"member": "e⁻ + SbF → Sb + F⁻ (X = F)", "ωB97M-V": 0.83, "PBE0-D3(BJ)": 0.85, "r²SCAN-D4": 0.92, "B2GP-PLYP-D3(BJ)": 0.76, "CCSD(T)": 0.73}, {"member": "e⁻ + SbCl → Sb + Cl⁻ (X = Cl)", "ωB97M-V": -0.43, "PBE0-D3(BJ)": -0.34, "r²SCAN-D4": -0.35, "B2GP-PLYP-D3(BJ)": -0.43, "CCSD(T)": -0.54}, {"member": "e⁻ + SbBr → Sb + Br⁻ (X = Br)", "ωB97M-V": -0.65, "PBE0-D3(BJ)": -0.55, "r²SCAN-D4": -0.57, "B2GP-PLYP-D3(BJ)": -0.62, "CCSD(T)": -0.79}, {"member": "e⁻ + SbI → Sb + I⁻ (X = I)", "ωB97M-V": -0.92, "PBE0-D3(BJ)": -0.78, "r²SCAN-D4": -0.81, "B2GP-PLYP-D3(BJ)": -0.82, "CCSD(T)": -1.03}, {"member": "e⁻ + Sb(NH2) → Sb + NH2⁻ (X = NH2, amido)", "note": "The singlet of Sb(NH2) lies too close to its triplet to be sure of its spin.", "ωB97M-V": 1.72, "PBE0-D3(BJ)": 1.81, "r²SCAN-D4": 1.77, "B2GP-PLYP-D3(BJ)": 1.68, "CCSD(T)": 1.53}, {"member": "e⁻ + Sb(NMe2) → Sb + NMe2⁻ (X = NMe2, dimethylamido)", "note": "The singlet of Sb(NMe2) lies too close to its triplet to be sure of its spin.", "ωB97M-V": 1.41, "PBE0-D3(BJ)": 1.46, "r²SCAN-D4": 1.38, "B2GP-PLYP-D3(BJ)": 1.44, "CCSD(T)": 1.29}, {"member": "e⁻ + Sb(OH) → Sb + OH⁻ (X = OH, hydroxo)", "ωB97M-V": 1.35, "PBE0-D3(BJ)": 1.42, "r²SCAN-D4": 1.43, "B2GP-PLYP-D3(BJ)": 1.29, "CCSD(T)": 1.19}, {"member": "e⁻ + Sb(OMe) → Sb + OCH3⁻ (X = OMe, methoxo)", "ωB97M-V": 1.0, "PBE0-D3(BJ)": 1.01, "r²SCAN-D4": 1.0, "B2GP-PLYP-D3(BJ)": 1.01, "CCSD(T)": 0.91}, {"member": "e⁻ + Sb(OEt) → Sb + OEt⁻ (X = OEt, ethoxo)", "ωB97M-V": 0.9, "PBE0-D3(BJ)": 0.91, "r²SCAN-D4": 0.88, "B2GP-PLYP-D3(BJ)": 0.91, "CCSD(T)": 0.79}, {"member": "e⁻ + Sb(SH) → Sb + SH⁻ (X = SH, sulfanyl)", "ωB97M-V": 0.12, "PBE0-D3(BJ)": 0.26, "r²SCAN-D4": 0.23, "B2GP-PLYP-D3(BJ)": 0.16, "CCSD(T)": -0.01}], "agreement": {"margin": 0.05, "all methods": {"on_each_member's_sign": {"agree": 16, "disagree": 0, "too_close_to_tell": 1}, "on_each_pair's_order": {"agree": 129, "disagree": 0, "too_close_to_tell": 7}}, "PBE0-D3(BJ) against ωB97M-V": {"on_each_member's_sign": {"agree": 17, "disagree": 0}, "on_each_pair's_order": {"agree": 131, "disagree": 0, "too_close_to_tell": 5}, "mean_difference": 0.103, "mean_absolute_difference_as_percent_of_the_mean_size": 8.9, "mean_absolute_difference_in_changes_between_members_as_percent_of_their_mean_size": 6.0}, "r²SCAN-D4 against ωB97M-V": {"on_each_member's_sign": {"agree": 17, "disagree": 0}, "on_each_pair's_order": {"agree": 130, "disagree": 0, "too_close_to_tell": 6}, "mean_difference": 0.0724, "mean_absolute_difference_as_percent_of_the_mean_size": 6.7, "mean_absolute_difference_in_changes_between_members_as_percent_of_their_mean_size": 5.3}, "B2GP-PLYP-D3(BJ) against ωB97M-V": {"on_each_member's_sign": {"agree": 17, "disagree": 0}, "on_each_pair's_order": {"agree": 132, "disagree": 0, "too_close_to_tell": 4}, "mean_difference": 0.0312, "mean_absolute_difference_as_percent_of_the_mean_size": 4.4, "mean_absolute_difference_in_changes_between_members_as_percent_of_their_mean_size": 6.3}, "CCSD(T) against ωB97M-V": {"on_each_member's_sign": {"agree": 16, "disagree": 0, "too_close_to_tell": 1}, "on_each_pair's_order": {"agree": 132, "disagree": 0, "too_close_to_tell": 4}, "mean_difference": -0.124, "mean_absolute_difference_as_percent_of_the_mean_size": 10.6, "mean_absolute_difference_in_changes_between_members_as_percent_of_their_mean_size": 3.3}}}, {"quantity": "the threshold at 0 K of dissociative ionisation, in eV", "methods_and_checks": ["A threshold is the least energy that an electron has to bring for the parts at rest, with no barrier or resonance calculated, and a negative one means that the step gives out energy. Single points in PySCF, in a triple-zeta basis with diffuse functions (quadruple zeta for CCSD(T)), on ωB97X-D3(BJ) structures, with a shared spin–orbit shift and, unless the value is vertical, zero-point energy. A member may never have been made. Each ion has the lowest form that any start reached. Other isomers weren't searched for, and may lie lower. The check that follows covers only the members that are marked as within it. On 16 measured thresholds of dissociative ionisation (of halomethanes, three hydrides and three carbonyls), ωB97M-V is off by a mean of 0.25 eV (2.1%), which passes the limit of 3% that was set beforehand, as do its trends."], "members": [{"member": "e⁻ + SbH → Sb⁺ + H + 2 e⁻ (X = H)", "note": "One determinant may give only part of the spin–orbit lowering of the free Sb⁺, so thresholds that produce it may be too high.", "ωB97M-V": 11.1, "PBE0-D3(BJ)": 11.2, "r²SCAN-D4": 11.4, "B2GP-PLYP-D3(BJ)": 11.02, "CCSD(T)": 11.12}, {"member": "e⁻ + SbMe → Sb⁺ + CH3 + 2 e⁻ (X = Me)", "note": "One determinant may give only part of the spin–orbit lowering of the free Sb⁺, so thresholds that produce it may be too high.", "ωB97M-V": 10.7, "PBE0-D3(BJ)": 10.85, "r²SCAN-D4": 10.86, "B2GP-PLYP-D3(BJ)": 10.63, "CCSD(T)": 10.68}, {"member": "e⁻ + SbEt → Sb⁺ + C2H5 + 2 e⁻ (X = Et)", "note": "One determinant may give only part of the spin–orbit lowering of the free Sb⁺, so thresholds that produce it may be too high.", "ωB97M-V": 10.52, "PBE0-D3(BJ)": 10.67, "r²SCAN-D4": 10.67, "B2GP-PLYP-D3(BJ)": 10.49, "CCSD(T)": 10.54}, {"member": "e⁻ + Sb(CF3) → Sb⁺ + CF3 + 2 e⁻ (X = CF3, trifluoromethyl)", "note": "One determinant may give only part of the spin–orbit lowering of the free Sb⁺, so thresholds that produce it may be too high.", "ωB97M-V": 10.71, "PBE0-D3(BJ)": 10.73, "r²SCAN-D4": 10.83, "B2GP-PLYP-D3(BJ)": 10.59, "CCSD(T)": 10.68}, {"member": "e⁻ + Sb(vinyl) → Sb⁺ + C2H3 + 2 e⁻ (X = vinyl, vinyl)", "note": "One determinant may give only part of the spin–orbit lowering of the free Sb⁺, so thresholds that produce it may be too high.", "ωB97M-V": 11.09, "PBE0-D3(BJ)": 11.25, "r²SCAN-D4": 11.28, "B2GP-PLYP-D3(BJ)": 11.08, "CCSD(T)": 11.08}, {"member": "e⁻ + Sb(SiH3) → Sb⁺ + SiH3 + 2 e⁻ (X = SiH3, silyl)", "note": "One determinant may give only part of the spin–orbit lowering of the free Sb⁺, so thresholds that produce it may be too high.", "ωB97M-V": 10.83, "PBE0-D3(BJ)": 10.97, "r²SCAN-D4": 11.03, "B2GP-PLYP-D3(BJ)": 10.79, "CCSD(T)": 10.77}, {"member": "e⁻ + Sb(SiMe3) → Sb⁺ + SiMe3 + 2 e⁻ (X = SiMe3, trimethylsilyl)", "note": "One determinant may give only part of the spin–orbit lowering of the free Sb⁺, so thresholds that produce it may be too high.", "ωB97M-V": 10.98, "PBE0-D3(BJ)": 11.08, "r²SCAN-D4": 11.13, "B2GP-PLYP-D3(BJ)": 10.93, "CCSD(T)": 10.91}, {"member": "e⁻ + SbF → Sb⁺ + F + 2 e⁻ (X = F)", "note": "One determinant may give only part of the spin–orbit lowering of the free Sb⁺, so thresholds that produce it may be too high.", "ωB97M-V": 12.75, "PBE0-D3(BJ)": 12.81, "r²SCAN-D4": 13.08, "B2GP-PLYP-D3(BJ)": 12.73, "CCSD(T)": 12.78}, {"member": "e⁻ + SbCl → Sb⁺ + Cl + 2 e⁻ (X = Cl)", "note": "One determinant may give only part of the spin–orbit lowering of the free Sb⁺, so thresholds that produce it may be too high.", "ωB97M-V": 11.74, "PBE0-D3(BJ)": 11.92, "r²SCAN-D4": 12.09, "B2GP-PLYP-D3(BJ)": 11.68, "CCSD(T)": 11.69}, {"member": "e⁻ + SbBr → Sb⁺ + Br + 2 e⁻ (X = Br)", "note": "One determinant may give only part of the spin–orbit lowering of the free Sb⁺, so thresholds that produce it may be too high.", "ωB97M-V": 11.16, "PBE0-D3(BJ)": 11.45, "r²SCAN-D4": 11.63, "B2GP-PLYP-D3(BJ)": 11.22, "CCSD(T)": 11.18}, {"member": "e⁻ + SbI → Sb⁺ + I + 2 e⁻ (X = I)", "note": "One determinant may give only part of the spin–orbit lowering of the free Sb⁺, so thresholds that produce it may be too high.", "ωB97M-V": 10.59, "PBE0-D3(BJ)": 10.92, "r²SCAN-D4": 11.06, "B2GP-PLYP-D3(BJ)": 10.7, "CCSD(T)": 10.61}, {"member": "e⁻ + Sb(NH2) → Sb⁺ + NH2 + 2 e⁻ (X = NH2, amido)", "note": "The singlet of Sb(NH2) lies too close to its triplet to be sure of its spin. One determinant may give only part of the spin–orbit lowering of the free Sb⁺, so thresholds that produce it may be too high.", "ωB97M-V": 10.97, "PBE0-D3(BJ)": 11.09, "r²SCAN-D4": 11.17, "B2GP-PLYP-D3(BJ)": 10.93, "CCSD(T)": 10.96}, {"member": "e⁻ + Sb(NMe2) → Sb⁺ + NMe2 + 2 e⁻ (X = NMe2, dimethylamido)", "note": "The singlet of Sb(NMe2) lies too close to its triplet to be sure of its spin. One determinant may give only part of the spin–orbit lowering of the free Sb⁺, so thresholds that produce it may be too high.", "ωB97M-V": 10.46, "PBE0-D3(BJ)": 10.59, "r²SCAN-D4": 10.64, "B2GP-PLYP-D3(BJ)": 10.51, "CCSD(T)": 10.5}, {"member": "e⁻ + Sb(OH) → Sb⁺ + OH + 2 e⁻ (X = OH, hydroxo)", "note": "One determinant may give only part of the spin–orbit lowering of the free Sb⁺, so thresholds that produce it may be too high.", "ωB97M-V": 11.64, "PBE0-D3(BJ)": 11.73, "r²SCAN-D4": 11.91, "B2GP-PLYP-D3(BJ)": 11.64, "CCSD(T)": 11.68}, {"member": "e⁻ + Sb(OMe) → Sb⁺ + OCH3 + 2 e⁻ (X = OMe, methoxo)", "note": "One determinant may give only part of the spin–orbit lowering of the free Sb⁺, so thresholds that produce it may be too high.", "ωB97M-V": 11.04, "PBE0-D3(BJ)": 11.12, "r²SCAN-D4": 11.26, "B2GP-PLYP-D3(BJ)": 11.12, "CCSD(T)": 11.16}, {"member": "e⁻ + Sb(OEt) → Sb⁺ + OEt + 2 e⁻ (X = OEt, ethoxo)", "note": "One determinant may give only part of the spin–orbit lowering of the free Sb⁺, so thresholds that produce it may be too high. OEt keeps 1 imaginary mode, of up to 64i cm⁻¹, which pushing the atoms that way didn't remove.", "ωB97M-V": 11.03, "PBE0-D3(BJ)": 11.11, "r²SCAN-D4": 11.25, "B2GP-PLYP-D3(BJ)": 11.13, "CCSD(T)": 11.16}, {"member": "e⁻ + Sb(SH) → Sb⁺ + SH + 2 e⁻ (X = SH, sulfanyl)", "note": "One determinant may give only part of the spin–orbit lowering of the free Sb⁺, so thresholds that produce it may be too high.", "ωB97M-V": 10.97, "PBE0-D3(BJ)": 11.18, "r²SCAN-D4": 11.3, "B2GP-PLYP-D3(BJ)": 10.95, "CCSD(T)": 10.94}], "agreement": {"margin": 0.05, "all methods": {"on_each_member's_sign": {"agree": 17, "disagree": 0}, "on_each_pair's_order": {"agree": 111, "disagree": 9, "too_close_to_tell": 16}}, "PBE0-D3(BJ) against ωB97M-V": {"on_each_member's_sign": {"agree": 17, "disagree": 0}, "on_each_pair's_order": {"agree": 119, "disagree": 4, "too_close_to_tell": 13}, "mean_difference": 0.141, "mean_absolute_difference_as_percent_of_the_mean_size": 1.3, "mean_absolute_difference_in_changes_between_members_as_percent_of_their_mean_size": 15.6}, "r²SCAN-D4 against ωB97M-V": {"on_each_member's_sign": {"agree": 17, "disagree": 0}, "on_each_pair's_order": {"agree": 120, "disagree": 2, "too_close_to_tell": 14}, "mean_difference": 0.254, "mean_absolute_difference_as_percent_of_the_mean_size": 2.3, "mean_absolute_difference_in_changes_between_members_as_percent_of_their_mean_size": 21.5}, "B2GP-PLYP-D3(BJ) against ωB97M-V": {"on_each_member's_sign": {"agree": 17, "disagree": 0}, "on_each_pair's_order": {"agree": 121, "disagree": 4, "too_close_to_tell": 11}, "mean_difference": -0.00824, "mean_absolute_difference_as_percent_of_the_mean_size": 0.5, "mean_absolute_difference_in_changes_between_members_as_percent_of_their_mean_size": 13.7}, "CCSD(T) against ωB97M-V": {"on_each_member's_sign": {"agree": 17, "disagree": 0}, "on_each_pair's_order": {"agree": 121, "disagree": 1, "too_close_to_tell": 14}, "mean_difference": 0.00941, "mean_absolute_difference_as_percent_of_the_mean_size": 0.4, "mean_absolute_difference_in_changes_between_members_as_percent_of_their_mean_size": 11.1}}}, {"quantity": "the threshold at 0 K of dissociative attachment, with the electron on what remains, in eV", "methods_and_checks": ["A threshold is the least energy that an electron has to bring for the parts at rest, with no barrier or resonance calculated, and a negative one means that the step gives out energy. Single points in PySCF, in a triple-zeta basis with diffuse functions (quadruple zeta for CCSD(T)), on ωB97X-D3(BJ) structures, with a shared spin–orbit shift and, unless the value is vertical, zero-point energy. A member may never have been made. Each ion has the lowest form that any start reached. Other isomers weren't searched for, and may lie lower. Thresholds of attachment aren't checked against measurements."], "members": [{"member": "e⁻ + SbH → Sb⁻ + H (X = H)", "ωB97M-V": 1.45, "PBE0-D3(BJ)": 1.41, "r²SCAN-D4": 1.45, "B2GP-PLYP-D3(BJ)": 1.44, "CCSD(T)": 1.43}, {"member": "e⁻ + SbMe → Sb⁻ + CH3 (X = Me)", "ωB97M-V": 1.05, "PBE0-D3(BJ)": 1.06, "r²SCAN-D4": 0.91, "B2GP-PLYP-D3(BJ)": 1.06, "CCSD(T)": 0.99}, {"member": "e⁻ + SbEt → Sb⁻ + C2H5 (X = Et)", "ωB97M-V": 0.87, "PBE0-D3(BJ)": 0.88, "r²SCAN-D4": 0.72, "B2GP-PLYP-D3(BJ)": 0.92, "CCSD(T)": 0.85}, {"member": "e⁻ + Sb(CF3) → Sb⁻ + CF3 (X = CF3, trifluoromethyl)", "ωB97M-V": 1.06, "PBE0-D3(BJ)": 0.94, "r²SCAN-D4": 0.88, "B2GP-PLYP-D3(BJ)": 1.02, "CCSD(T)": 0.99}, {"member": "e⁻ + Sb(vinyl) → Sb⁻ + C2H3 (X = vinyl, vinyl)", "ωB97M-V": 1.44, "PBE0-D3(BJ)": 1.46, "r²SCAN-D4": 1.33, "B2GP-PLYP-D3(BJ)": 1.51, "CCSD(T)": 1.39}, {"member": "e⁻ + Sb(SiH3) → Sb⁻ + SiH3 (X = SiH3, silyl)", "ωB97M-V": 1.18, "PBE0-D3(BJ)": 1.18, "r²SCAN-D4": 1.08, "B2GP-PLYP-D3(BJ)": 1.22, "CCSD(T)": 1.08}, {"member": "e⁻ + Sb(SiMe3) → Sb⁻ + SiMe3 (X = SiMe3, trimethylsilyl)", "ωB97M-V": 1.33, "PBE0-D3(BJ)": 1.29, "r²SCAN-D4": 1.18, "B2GP-PLYP-D3(BJ)": 1.36, "CCSD(T)": 1.23}, {"member": "e⁻ + SbF → Sb⁻ + F (X = F)", "ωB97M-V": 3.1, "PBE0-D3(BJ)": 3.02, "r²SCAN-D4": 3.13, "B2GP-PLYP-D3(BJ)": 3.15, "CCSD(T)": 3.1}, {"member": "e⁻ + SbCl → Sb⁻ + Cl (X = Cl)", "ωB97M-V": 2.09, "PBE0-D3(BJ)": 2.13, "r²SCAN-D4": 2.14, "B2GP-PLYP-D3(BJ)": 2.11, "CCSD(T)": 2.0}, {"member": "e⁻ + SbBr → Sb⁻ + Br (X = Br)", "ωB97M-V": 1.51, "PBE0-D3(BJ)": 1.66, "r²SCAN-D4": 1.68, "B2GP-PLYP-D3(BJ)": 1.64, "CCSD(T)": 1.49}, {"member": "e⁻ + SbI → Sb⁻ + I (X = I)", "ωB97M-V": 0.94, "PBE0-D3(BJ)": 1.13, "r²SCAN-D4": 1.11, "B2GP-PLYP-D3(BJ)": 1.12, "CCSD(T)": 0.92}, {"member": "e⁻ + Sb(NH2) → Sb⁻ + NH2 (X = NH2, amido)", "note": "The singlet of Sb(NH2) lies too close to its triplet to be sure of its spin.", "ωB97M-V": 1.32, "PBE0-D3(BJ)": 1.3, "r²SCAN-D4": 1.22, "B2GP-PLYP-D3(BJ)": 1.36, "CCSD(T)": 1.27}, {"member": "e⁻ + Sb(NMe2) → Sb⁻ + NMe2 (X = NMe2, dimethylamido)", "note": "The singlet of Sb(NMe2) lies too close to its triplet to be sure of its spin.", "ωB97M-V": 0.81, "PBE0-D3(BJ)": 0.8, "r²SCAN-D4": 0.7, "B2GP-PLYP-D3(BJ)": 0.94, "CCSD(T)": 0.82}, {"member": "e⁻ + Sb(OH) → Sb⁻ + OH (X = OH, hydroxo)", "ωB97M-V": 1.99, "PBE0-D3(BJ)": 1.94, "r²SCAN-D4": 1.96, "B2GP-PLYP-D3(BJ)": 2.06, "CCSD(T)": 1.99}, {"member": "e⁻ + Sb(OMe) → Sb⁻ + OCH3 (X = OMe, methoxo)", "ωB97M-V": 1.39, "PBE0-D3(BJ)": 1.33, "r²SCAN-D4": 1.31, "B2GP-PLYP-D3(BJ)": 1.55, "CCSD(T)": 1.47}, {"member": "e⁻ + Sb(OEt) → Sb⁻ + OEt (X = OEt, ethoxo)", "note": "OEt keeps 1 imaginary mode, of up to 64i cm⁻¹, which pushing the atoms that way didn't remove.", "ωB97M-V": 1.38, "PBE0-D3(BJ)": 1.32, "r²SCAN-D4": 1.3, "B2GP-PLYP-D3(BJ)": 1.55, "CCSD(T)": 1.47}, {"member": "e⁻ + Sb(SH) → Sb⁻ + SH (X = SH, sulfanyl)", "ωB97M-V": 1.32, "PBE0-D3(BJ)": 1.39, "r²SCAN-D4": 1.36, "B2GP-PLYP-D3(BJ)": 1.37, "CCSD(T)": 1.25}], "agreement": {"margin": 0.05, "all methods": {"on_each_member's_sign": {"agree": 17, "disagree": 0}, "on_each_pair's_order": {"agree": 111, "disagree": 9, "too_close_to_tell": 16}}, "PBE0-D3(BJ) against ωB97M-V": {"on_each_member's_sign": {"agree": 17, "disagree": 0}, "on_each_pair's_order": {"agree": 119, "disagree": 4, "too_close_to_tell": 13}, "mean_difference": 0.000588, "mean_absolute_difference_as_percent_of_the_mean_size": 4.0, "mean_absolute_difference_in_changes_between_members_as_percent_of_their_mean_size": 15.6}, "r²SCAN-D4 against ωB97M-V": {"on_each_member's_sign": {"agree": 17, "disagree": 0}, "on_each_pair's_order": {"agree": 120, "disagree": 3, "too_close_to_tell": 13}, "mean_difference": -0.0453, "mean_absolute_difference_as_percent_of_the_mean_size": 7.0, "mean_absolute_difference_in_changes_between_members_as_percent_of_their_mean_size": 21.6}, "B2GP-PLYP-D3(BJ) against ωB97M-V": {"on_each_member's_sign": {"agree": 17, "disagree": 0}, "on_each_pair's_order": {"agree": 121, "disagree": 4, "too_close_to_tell": 11}, "mean_difference": 0.0676, "mean_absolute_difference_as_percent_of_the_mean_size": 5.2, "mean_absolute_difference_in_changes_between_members_as_percent_of_their_mean_size": 13.2}, "CCSD(T) against ωB97M-V": {"on_each_member's_sign": {"agree": 17, "disagree": 0}, "on_each_pair's_order": {"agree": 121, "disagree": 1, "too_close_to_tell": 14}, "mean_difference": -0.0288, "mean_absolute_difference_as_percent_of_the_mean_size": 3.5, "mean_absolute_difference_in_changes_between_members_as_percent_of_their_mean_size": 11.1}}}]}